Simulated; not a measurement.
{"formula": "SrCu3Zn2", "space_group": "Cmcm", "property": "Bader charges", "method": {"name": "r²SCAN, with Bader's analysis of the density", "program": "our DFT code", "known_error": "In our tests on over 100 crystals, our DFT code's and VASP's mean charges of an element differed by 0.01 e in the median, and by about 0.3 e at most, in perchlorates, where our DFT code's match a calculation with all the electrons."}, "notes": ["Sites are numbered by element in the order of the structure's list, and are given only where an element's atoms differ by 0.05 e or more.", "A Bader charge is not an oxidation state: in a salt it's usually smaller, and in an alloy it also counts how the atoms share the space.", "Our own script averages the atoms' charges, and gives any maximum of the density on a bond between two like atoms of a non-metal or metalloid to those atoms.", "Electrons between the atoms, as in an electride, count as an atom's unless the density has a maximum there."], "values": {"mean_charges_e": {"Sr": 1.37, "Cu": -0.41, "Zn": -0.07}, "charges_of_unlike_sites_e": {"Cu1": -0.35, "Cu2": -0.44}, "mean_basin_volumes_Å3": {"Sr": 19.7, "Cu": 17.5, "Zn": 15.9}}, "structure": {"cell": {"a": 10, "b": 8.222, "c": 5.067}, "sites": [["Sr", "4c", 0, 0.1844, 0.25], ["Cu", "4c", 0, 0.5746, 0.25], ["Cu", "8g", 0.1954, 0.7637, 0.25], ["Zn", "8e", 0.288, 0, 0]], "relaxed_in": "r²SCAN", "starting_structure": "a calculated one from the Alexandria database"}, "ground_state": {"method": "r²SCAN", "program": "our DFT code", "energy_above_hull_meV_per_atom": 10, "magnetic_order": "none"}, "run_times": {"this_property": ["Our DFT code, r²SCAN single point with Bader charges (12 atoms, 448 k-points): 14 s on 16 vCPUs (AMD EPYC)."]}}